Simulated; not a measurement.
{"property": "capture of carriers at a defect's level", "host": "monoclinic HfO₂", "formula": "HfO2", "space_group": "P2_1/c", "defect": "Ir on a site of Hf", "symbol": "Ir_Hf", "level": "(+2/+1)", "series": ["Capture at the levels of Ir_Hf in monoclinic HfO₂", "Capture at the (+2/+1) level of Ir_Hf in monoclinic HfO₂, alone and with a neighbouring defect", "Capture at the (+2/+1) level of defects on a site of Hf in monoclinic HfO₂", "Capture at the (+2/+1) level of Ir on a cation's site, in several hosts"], "method": "Every value is calculated by DFT, and not measured, in our plane-wave PAW DFT code. Each is under its method's name: the screened hybrid HSE06; DD-r²SCAN, which is r²SCAN with a share of 1/ε∞ = 0.22 of unscreened exact exchange; the middle-range hybrid HISS; or plain r²SCAN, whose gap is too narrow. The cell has 144 sites, on r²SCAN's lattice, with one mean-value k-point and smooth cutoffs centred on 510 eV (HSE06 and HISS) and 570 eV (DD-r²SCAN and r²SCAN). Each charge's start came from a search of many sites, shapes and spins in r²SCAN and HSE06. HSE06 relaxed those starts. To find two states that a downhill path joins, one charge's structure is then given the other charge and relaxed. Each method relaxed both states at those spins, and followed each along the line through the minima, with closed shells kept unpolarised. Lower electronic states were searched for at both minima's structures, and not at the other points. The points take a looser SCF tolerance than the default, which moved a test's energy by under 0.2 meV. Where the carrier leaves its orbital on the defect, the difference of the two curves is extended as a straight line. Levels have Kumagai and Oba's correction (Phys. Rev. B 89, 195205), and count from that method's own band edges. The ions beyond the cell are added, as a second vibration that a point charge displaces, to the relaxation energies, Huang–Rhys factors, light, barriers and cross-sections. Cross-sections follow Alkauskas, Yan and Van de Walle (Phys. Rev. B 90, 075202), on each method's anharmonic curves. All take HSE06's electron–phonon coupling with the bands within 26 meV of the edge, uncorrected for the cell's charge, and a point charge's Sommerfeld factor at HSE06's harmonic mean mass. That analysis is by our own code. There is no spin–orbit coupling, dispersion term, vibrational entropy or narrowing of the gap by vibrations.", "lab_check": {"result": "This kind missed most of the marks that were set before it was compared with measurements. Only its levels passed. The figures are HSE06's, mostly for Si, Ge and GaN, and no gate oxide or silicon nitride was checked.", "levels": "Passed in HSE06 and DD-r²SCAN, and missed in the other two. 55 of 57 were found, and missed by 0.13 eV on average (10% of the gap), and by up to 0.67. DD-r²SCAN's missed by 0.13, HISS's by 0.18 and r²SCAN's by 0.28. Differences within a host missed by 0.14 eV, which is 90% of their mean size, though those over 0.2 eV had the right sign in 93% of pairs. The only three in oxides (Ga₂O₃ and ZnO) were all about 0.4 eV too shallow (34 to 71% of their depth). HSE06's gaps of GaN and AlN are 8% too narrow, and the other hybrids' 5 to 16% too wide. Oxides' gaps may be further off.", "relaxation_energies": "Missed. 20 were too large by 0.17 eV on average (53% of the measured mean), as an offset and not a factor, and the other hybrids' were larger still. In GaN about 0.07 eV of that comes from how the measured ones are defined. Changes within a host were good to 28%, and those over 0.1 eV had the right sign in 96% of pairs. Ten phonon energies were 37% too low, largely as they leave out the ions beyond the cell.", "light": "Missed. All 16 energies were too low, by 0.45 eV on average (17%; DD-r²SCAN's missed by 12% and HISS's by 11%) and by up to 1.3 in ZnO, though changes over 0.2 eV within a host all had the right sign. Ten widths in GaN were within 11% on average, but their order was unreliable.", "cross_sections": "Missed badly. 30 of 44 got a value. The 16 that release under three times their relaxation energy were off by a median factor of 10, and by up to 10⁵. The other 14 were off by a median factor of about 6,000, and by up to 10¹⁰ or more, nearly all too low, as were all 7 at attractive centres.", "barriers": "Missed. The cross-sections' own had a value for only 11, which missed by 0.02 eV on average, or as much as their size. Of the 16 classical barriers on the curves, 8 were under 0.1 eV, and the rest were 0.12 to 2.3 eV. So a high barrier or a small cross-section here doesn't show that the real capture is slow."}, "known_error": "A random sample, of 69 levels of 25 defects, was repeated in HSE06 in a cell about twice as large, at one k-point. In gaps over 2 eV the levels moved by 0.3% of the gap on average, the relaxation energies by 1.5% of their mean and the barriers by 5% of theirs. In narrower gaps those were 1.3%, 7% and 27%, the last mostly in a few cases. Cross-sections typically moved under twofold, but at worst by over 10⁵ (in Ge). By the later, fuller set of those repeats, about one in nine distances between the minima, and one in seven Huang–Rhys factors, moved by 10% or more. Searching 26 crossings in all coordinates changed their barriers by about 20% of their mean, and lowered 5 by over 0.1 eV. In a small cell, VASP's HSE06 repeated 172 sums of the two relaxation energies to 0.3% of their mean in the wider gaps, and to 0.5% in the narrower. In one more it ended in another electronic state, and was 55% higher. A barrier that rests on an extended curve is rough. Searching 47 defects again, with three times the random moves, found a state that was over 0.1 eV lower at 5 of their 154 stable charges (3%), all in oxides.", "definitions": "Q is the mass-weighted distance along the straight line from the higher charge's minimum (x = 0) to the lower's (x = 1). A charge's relaxation energy is its energy at the other's structure above its own minimum. Its phonon energy is from the cell's curvature along Q about that minimum, and its Huang–Rhys factor counts the phonons in its relaxation. A barrier on the curves is the least classical energy at which the two states meet, with the carrier at its band's edge. Tunnelling or a crossing off the line can make a real activation energy far lower, and a repulsive centre's field adds to it. Marcus's is (released − λ)²/4λ, for the mean relaxation energy λ, where the two are within twofold. A capture is inverted if it releases more than the final charge's relaxation energy. Light's energies are vertical ones, between the level and that band's edge. They're given where they lie in the gap and both charges keep the carrier on the defect, and don't show that it glows. A width is at half height, for a Gaussian. It takes one vibration along the line for all those in the cell, and so is narrower than they would give wherever soft and stiff ones both take part. A cross-section is for direct capture by many phonons alone, into one final structure, and is the coefficient over √(3kT/m), with the density-of-states mass. It leaves out capture through excited or hydrogen-like states, other vibrations, Auger capture and light, so a real one can be far larger. The carrier is taken to be in its band, though many oxides trap holes by themselves. A host's atom between the sites, with an empty site beside it, has sometimes just swung aside by about 1 Å, with its bonds whole. A small v is a vacancy.", "notes_with_values_in_HSE06_unless_they_name_another_method": ["In this host HSE06 traps a hole with no defect, about 0.11 eV from its band's edge. So a defect binds one only by as much as its level is deeper than that.", "Some of these results are doubtful; see the notes after them."], "band_gap_eV": {"HSE06": 5.72, "DD-r²SCAN": 6.58, "HISS": 6.58, "r²SCAN": 4.59}, "level_above_valence_band_eV": {"HSE06": 0.9, "DD-r²SCAN": 1.26, "HISS": 1.13, "r²SCAN": 0.44}, "distance_between_the_minima_u½Å": {"HSE06": 2.27, "DD-r²SCAN": 2.0, "HISS": 1.98, "r²SCAN": 2.11}, "longest_move_of_an_atom_Å": {"HSE06": 0.18, "DD-r²SCAN": 0.16, "HISS": 0.15, "r²SCAN": 0.16}, "part_of_each_relaxation_energy_from_ions_beyond_the_cell_eV": 0.28, "states": [{"charge": 2, "net_spin_μB": 3, "structure_in_HSE06": "One Ir lies on a 7-fold site of Hf, with 6 O at 1.86 to 2.01 Å.", "relaxation_energy_eV": {"HSE06": 0.77, "DD-r²SCAN": 0.82, "HISS": 0.87, "r²SCAN": 0.63}, "phonon_energy_meV": {"HSE06": 30, "DD-r²SCAN": 36, "HISS": 38, "r²SCAN": 27}, "Huang_Rhys_factor": {"HSE06": 19.0, "DD-r²SCAN": 18.0, "HISS": 19.0, "r²SCAN": 16.0}}, {"charge": 1, "net_spin_μB": 2, "structure_in_HSE06": "One Ir lies on a 7-fold site of Hf, with 6 O at 1.91 to 2.10 Å.", "relaxation_energy_eV": {"HSE06": 0.85, "DD-r²SCAN": 0.89, "HISS": 0.94, "r²SCAN": 0.73}, "phonon_energy_meV": {"HSE06": 30, "DD-r²SCAN": 35, "HISS": 37, "r²SCAN": 29}, "Huang_Rhys_factor": {"HSE06": 22.0, "DD-r²SCAN": 20.0, "HISS": 21.0, "r²SCAN": 19.0}}], "electron_capture": {"reaction": "Ir_Hf(+2) + e⁻ → Ir_Hf(+1)", "centre": "attractive", "energy_released_eV": {"HSE06": 4.82, "DD-r²SCAN": 5.32, "HISS": 5.45, "r²SCAN": 4.15}, "barrier_rests_on_an_extended_curve_in": "HSE06, DD-r²SCAN, HISS and r²SCAN", "barrier_on_the_curves_eV": {"HSE06": "over 2.5", "DD-r²SCAN": "over 2.5", "HISS": "over 2.5", "r²SCAN": "over 2.5"}, "Marcus's_barrier_eV": {"HSE06": "over 2.5", "DD-r²SCAN": "over 2.5", "HISS": "over 2.5", "r²SCAN": "over 2.5"}, "emitted_light_eV": {"HSE06": 3.97, "DD-r²SCAN": 4.43, "HISS": 4.51, "r²SCAN": 3.42}, "its_width_at_0_K_eV": {"HSE06": 0.47, "r²SCAN": 0.46}, "absorbed_light_that_frees_the_carrier_eV": {"HSE06": 5.59, "DD-r²SCAN": 6.14, "HISS": 6.32}, "doubts_on_the_cross_section": "In HSE06 the capture releases over three times its relaxation energy, where one vibration gives far too little, and other routes usually take over. An attractive centre often captures much faster through its hydrogen-like states.", "direct_multiphonon_cross_section_at_300_K_cm²": {"HSE06": "under 1e-24", "DD-r²SCAN": "under 1e-24", "HISS": "under 1e-24", "r²SCAN": "under 1e-24"}, "in_HSE06": {"coupling_eV_per_u½Å": 0.0005, "coupling_taken_at": "Ir_Hf(+1)", "Sommerfeld_factor_at_300_K": 21.0}}, "hole_capture": {"reaction": "Ir_Hf(+1) + h⁺ → Ir_Hf(+2)", "centre": "repulsive", "energy_released_eV": {"HSE06": 0.9, "DD-r²SCAN": 1.26, "HISS": 1.13, "r²SCAN": 0.44}, "barrier_on_the_curves_eV": {"HSE06": 0.01, "DD-r²SCAN": 0.07, "HISS": 0.02, "r²SCAN": 0.02}, "Marcus's_barrier_eV": {"HSE06": 0.0, "DD-r²SCAN": 0.05, "HISS": 0.01, "r²SCAN": 0.02}, "emitted_light_eV": {"HSE06": 0.13, "DD-r²SCAN": 0.44, "HISS": 0.25}, "absorbed_light_that_frees_the_carrier_eV": {"HSE06": 1.75, "DD-r²SCAN": 2.15, "HISS": 2.06, "r²SCAN": 1.17}, "direct_multiphonon_cross_section_at_300_K_cm²": {"HSE06": 2.6e-18, "DD-r²SCAN": 4.7e-19, "HISS": 1.3e-18, "r²SCAN": 1.5e-18}, "its_range_among_the_hybrids_in_decades": 0.7, "in_HSE06": {"coupling_eV_per_u½Å": 0.0092, "coupling_taken_at": "Ir_Hf(+2)", "Sommerfeld_factor_at_300_K": 0.0014, "coefficient_at_300_K_cm³_per_s": 1.7e-11, "cross_section_cm²": {"150 K": 3.6e-19, "450 K": 6e-18}, "its_activation_energy_near_300_K_eV": 0.06}}, "agreement_between_methods": {"the_level_lies": {"in the gap's lower half": "HSE06, DD-r²SCAN, HISS and r²SCAN"}, "the_lower_barrier_on_the_curves_is": {"the hole's": "HSE06, DD-r²SCAN, HISS and r²SCAN"}, "the_electron's_capture_is": {"inverted": "HSE06, DD-r²SCAN, HISS and r²SCAN"}, "the_hole's_capture_is": {"inverted": "HSE06, DD-r²SCAN and HISS", "not inverted": "r²SCAN"}, "range_of_λ_among_the_hybrids_as_percent_of_its_mean": 11}, "atoms_in_HSE06": {"orbital_that_takes_the_carrier": "By Löwdin's projections at x = 0.5 and one k-point, which can make like atoms differ, it has 53% on Ir1 (mostly d), 10% on O1 (mostly p), 9% on O4 (mostly p) and 5% on O5 (mostly p), and 2% on the half of the atoms that is furthest from the defect.", "bonds_and_near_distances_that_change_most_Å_from_+2_to_+1": ["Hf4–O4 2.575 → 2.368", "O4–Ir1 1.947 → 2.100", "O2–Hf3 2.329 → 2.228", "Hf2–O4 2.281 → 2.193", "O5–Hf1 2.396 → 2.320", "O5–Ir1 1.982 → 2.057"], "columns": "atom | place at x = 0, in Å from the defect's middle | move to x = 1, in Å | moments at x = 0 and 1, in μB | Bader charges likewise", "nearest_atoms": ["Ir1 | 0.00 0.00 0.00 | 0.00 0.04 0.03 | 1.62 1.24 | 2.40 2.15", "O1 | -1.56 -1.00 -0.09 | -0.03 -0.01 0.01 | 0.28 0.14 | -1.06 -1.14", "O2 | -0.91 1.38 0.89 | -0.05 0.07 0.01 | 0.34 0.24 | -1.03 -1.11", "O3 | -0.66 0.72 -1.66 | -0.01 0.03 0.02 | 0.12 0.08 | -1.15 -1.15", "O4 | 0.71 -1.07 1.47 | 0.00 -0.15 0.10 | 0.21 0.04 | -1.16 -1.27", "O5 | 1.53 1.11 -0.60 | 0.05 0.04 -0.07 | 0.12 0.05 | -1.22 -1.27", "O6 | 1.06 -1.38 -0.99 | 0.00 0.00 0.02 | 0.05 0.03 | -1.26 -1.28", "O7 | 1.38 1.36 2.10 | -0.04 -0.07 -0.08 | 0.01 0.05 | -1.35 -1.34", "Hf1 | 0.53 2.33 -2.40 | 0.01 -0.02 0.01 | 0.01 0.01 | 2.78 2.78", "Hf2 | 2.32 -2.46 0.66 | -0.03 0.02 0.01 | 0.01 0.00 | 2.78 2.77", "Hf3 | -2.82 2.69 0.65 | 0.02 -0.01 0.00 | 0.01 0.01 | 2.78 2.78", "Hf4 | -0.39 -2.93 2.87 | 0.03 0.03 -0.02 | 0.00 0.00 | 2.76 2.77"]}, "curves_in_HSE06": {"columns": "x | Q in u½Å | the cell's energy in eV above its own minimum, of Ir_Hf(+2) | of Ir_Hf(+1). Brackets mark a point that the curve leaves out, as one charge's electrons are changing their state there or before it, and a dash one that wasn't obtained.", "points": ["-1.87 | -4.23 | 2.622 | –", "-1.42 | -3.21 | 1.422 | –", "-0.97 | -2.20 | 0.625 | (2.251)", "-0.51 | -1.16 | 0.162 | (1.279)", "0.00 | 0.00 | 0.000 | 0.569", "0.25 | 0.57 | 0.034 | 0.319", "0.50 | 1.13 | 0.131 | 0.140", "0.75 | 1.70 | 0.282 | 0.034", "1.00 | 2.27 | 0.485 | 0.000", "1.50 | 3.40 | 1.038 | 0.137", "2.05 | 4.64 | (1.658) | 0.606", "2.58 | 5.85 | – | 1.419", "3.11 | 7.05 | – | 2.630"]}, "host_crystal": {"primitive_cell_Å": ["5.1136 0.0000 -0.0068", "0.0000 5.1816 0.0000", "-0.8647 0.0000 5.2237"], "supercell_matrix": [[-1, 2, -1], [1, 2, 1], [2, -1, -1]], "nearest_image_Å": 12.4, "means_over_directions_in_r²SCAN": {"optical_permittivity": 4.55, "static_permittivity": 17.6, "mean_longitudinal_optical_phonon_meV": 83}, "masses_of_one_band_and_valley_in_HSE06": {"electron": {"density_of_states": 1.6, "harmonic_mean": 1.3}, "hole": {"density_of_states": 3.1, "harmonic_mean": 2.7}}}, "notes_on_the_results": {"notes_with_values_in_HSE06_unless_they_name_another_method": ["In the search for starts Ir_Hf(+2) had another spin within 0.1 eV, so its spin is undecided.", "This Ir_Hf(+1) lies 0.05 eV above the lowest that was found at that charge, which has a net spin of 0 μB against this one's 2. The level between the two charges' lowest states is at 0.84 eV from the valence band's edge.", "One carrier changes the net spin by only 1 μB, so no single capture joins the two charges' lowest states.", "In DD-r²SCAN and HISS the carrier changes its orbital on the defect between the minima. The curves keep to one orbital, so barriers beyond that change are less sure."]}, "run_times": ["HSE06 relaxation and search for lower electronic states in our DFT code, 3 runs (144 atoms): 36 to 69 s each on one H200.", "HSE06 in our DFT code: both charges' relaxations, the points of both curves, and the searches for lower electronic states (144 atoms): 368 s on one H200.", "HSE06 relaxation of the perfect supercell, and band edges in the primitive cell, in our DFT code (144 atoms): 19 s on one H200.", "HSE06 electron–phonon couplings with the band edges in our DFT code (144 atoms): 211 s on one H200.", "DD-r²SCAN in our DFT code: both charges' relaxations, the points of both curves, and the searches for lower electronic states (144 atoms): 590 s on one H200.", "DD-r²SCAN relaxation of the perfect supercell, and band edges in the primitive cell, in our DFT code (144 atoms): 26 s on one H200.", "HISS in our DFT code: both charges' relaxations, the points of both curves, and the searches for lower electronic states (144 atoms): 587 s on one H200.", "HISS relaxation of the perfect supercell, and band edges in the primitive cell, in our DFT code (144 atoms): 49 s on one H200.", "r²SCAN in our DFT code: both charges' relaxations, the points of both curves, and the searches for lower electronic states (144 atoms): 995 s on 32 vCPUs (AMD EPYC).", "r²SCAN relaxation of the perfect supercell, and band edges in the primitive cell, in our DFT code (144 atoms): 21 s on 32 vCPUs (AMD EPYC)."]}